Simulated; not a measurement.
{"property": "adsorption energy", "adsorbate": "CH3F", "adsorbate_name": "fluoromethane", "adsorbate_formula": "CH3F", "surface": "a free monolayer of MoS₂", "series": ["Adsorption of the fluoromethanes on a free monolayer of MoS₂, changing the number of F", "Adsorption of compounds of C on a free monolayer of MoS₂, changing the ligands"], "definition": "The energy of the slab with one adsorbate, less those of the relaxed clean slab and the free adsorbate, so that a negative one means binding. It has no zero-point, thermal or spin–orbit term.", "method": "Plane-wave PAW DFT, with a dipole correction and Gaussian smearing of 0.01 eV, extrapolated to none. r²SCAN+rVV10 relaxed the slabs at a cutoff of 570 eV with a shifted 2×2 mesh. rev-vdW-DF2, RPBE-D3, HSE06-D3 and ωB97M-V are self-consistent single points on those structures, at 510 eV (570 for ωB97M-V). D3 is the dftd3 library's, with zero damping for RPBE and Becke–Johnson damping for HSE06. The free adsorbate is in a box, at Γ. The DFT code's cutoffs are the middle of a smooth edge, and its single points have its search for lower electronic states. The slab's runs have no spin, and that with the adsorbate was tested for a magnetic state.", "slab": "The sheet has the bulk crystal's lattice, and one atom is held so that it can't drift. Its cell has 32 S and 16 Mo, and one adsorbate on one side, which is 0.72 per nm².", "search": "The learned potential PET-MAD with D3 proposed poses from 80 starts and 48 further moves. DFT took a few steps in 10 trials, and went on to relax 4. The search was for the whole molecule, and didn't look for its reactions, whose products may lie much lower. Starts were put in contact, so a barrier may lie between the gas and a structure here.", "known_errors": "Against 9 measured energies of hydrocarbons, N₂ and CO on graphite or graphene, r²SCAN+rVV10 passed our check. It missed them by 0.01 eV on average (3% of their mean), and changes between like cases by 0.02 eV (7%). The other methods' errors in the energies were 6% in rev-vdW-DF2 and 6% in RPBE-D3. None of those adsorbates had F, so this case counts as unchecked. In 76 adsorptions of molecules on silicon and, less often, its oxide and nitride, mostly weak ones, the mean differences from our values corrected to CCSD(T) were 8% (0.05 eV) for r²SCAN+rVV10, 10% for rev-vdW-DF2, 12% for ωB97M-V, 15% for RPBE-D3 and 17% for HSE06-D3. In 70 random cases, two searches that were at least as thorough as this one differed by over 0.05 eV in five (by up to 1.2 eV, or about 50%), and in a sixth only one of them found a minimum with the molecule whole. So a lower structure is missed in a few per cent or more. In 25 cases, 1.3 to 2 times the area moved the energy by 0.02 eV on average (1%), and 0.19 at most. In 27 cases on nine crystalline faces, a slab half as thick again moved it by 0.01 eV on average (1%) and 0.08 at most, but on rutile TiO₂(110) the thickness moved it by up to 0.3 eV (12%).", "adsorption_energy_eV": {"r²SCAN+rVV10": -0.19, "rev-vdW-DF2": -0.17, "RPBE-D3": -0.17, "HSE06-D3": -0.21, "ωB97M-V": -0.21}, "agreement": "The 5 functionals agree on the sign. They span 0.04 eV, or 21% of r²SCAN+rVV10's value.", "in_r²SCAN+rVV10": {"geometry": {"about": "A bond here is a distance within 0.4 Å of the sum of two covalent radii, or 0.3 Å with H.", "binding": "No atom of it is within bonding distance of the surface, and it has no ordinary hydrogen bond.", "pair_that_comes_nearest_to_a_bond_ang": {"adsorbate F to surface S": 3.25}, "height_of_its_lowest_F_over_the_outermost_S_ang": 2.71, "its_most_changed_bonds_free_and_adsorbed_ang": {"C–F": [[1.386, 1.391]], "C–H": [[1.09, 1.091], [1.091, 1.091], [1.09, 1.09]]}, "largest_move_in_the_slab_but_for_H_ang": {"S": 0.01}, "shortest_distance_to_its_periodic_images_ang": 10.68}, "parts_of_the_energy_eV": {"straining_the_slab": 0.0, "straining_the_adsorbate": 0.0, "joining_the_two_in_those_shapes": -0.19}, "rVV10's_term_within_the_whole_eV": -0.12, "bader_charges_e": {"net_on_the_adsorbate's_atoms": -0.01}, "dipole_of_the_free_adsorbate_debye": 1.76, "shift_of_the_vacuum_level_on_adsorption_eV": -0.2, "vibrations": {"about": "Harmonic and unscaled. The slab is fixed. Modes against the surface are rough, and those under 100 cm⁻¹ aren't listed.", "free_per_cm": [3110, 3108, 3020, 1490, 1489, 1478, 1195, 1195, 1053], "adsorbed_per_cm": [3113, 3105, 3016, 1483, 1482, 1471, 1190, 1190, 1035], "change_of_zero_point_energy_on_adsorption_eV": 0.02}, "structure": {"about": "In Å, from the slab's nearest atom, with z along the outward normal.", "cell_ang": [[12.693, 0.0, 0.0], [-6.346, 10.992, 0.0], [0.0, 0.0, 20.0]], "adsorbate": ["C 1.58 0.46 3.22", "H 0.69 0.97 2.86", "H 2.48 0.97 2.87", "H 1.58 0.40 4.31", "F 1.59 -0.84 2.71"], "nearest_atoms_of_the_slab": ["S 0.00 0.00 0.00", "S 3.18 0.00 0.00", "S 1.59 -2.75 0.00", "S 1.59 2.75 0.00", "S -1.58 2.75 0.00", "S 4.76 2.75 0.00", "Mo 1.59 0.91 -1.55", "S -1.58 -2.75 0.00", "S 4.76 -2.75 0.00", "Mo 0.01 -1.83 -1.55"]}}, "orbital_levels_from_the_vacuum_eV": {"about": "A thin slab's edges differ from a thick crystal's, and may be those of either face. An empty level within 1.2 eV of the vacuum is left out.", "r²SCAN+rVV10": {"clean_slab_over_the_whole_zone": {"highest_filled": -6.16, "lowest_empty": -4.4}, "free_adsorbate": {"highest_filled": -8.42}, "clean_slab_on_the_mesh": {"highest_filled": -6.19, "lowest_empty": -4.34}, "with_the_adsorbate_on_the_mesh": {"highest_filled": -5.98, "lowest_empty": -4.13, "shares_of_those_on_the_adsorbate": [0.0, 0.0]}}, "HSE06": {"clean_slab_over_the_whole_zone": {"highest_filled": -6.38, "lowest_empty": -4.23}, "free_adsorbate": {"highest_filled": -9.49}, "clean_slab_on_the_mesh": {"highest_filled": -6.44, "lowest_empty": -4.16}, "with_the_adsorbate_on_the_mesh": {"highest_filled": -6.24, "lowest_empty": -3.96, "shares_of_those_on_the_adsorbate": [0.0, 0.0]}}}, "runs_below": "They are those on the slab with its adsorbate, and any that ran out of memory. The references' had like inputs, and are left out with their warnings. The first steps were stopped after six on purpose, which the DFT code can call a failure.", "run_times": ["search for poses with the learned potential PET-MAD-S 1.6.0 and D3 (53 atoms): 465 s on 16 vCPUs (AMD EPYC).", "r²SCAN+rVV10 first steps from several poses in the DFT code, 3 runs (53 atoms): 734 to 1,083 s each on 8 vCPUs (Intel Xeon).", "r²SCAN+rVV10 relaxation, 3 runs (53 atoms): 33 to 60 s each on 8 vCPUs (AMD EPYC).", "r²SCAN+rVV10 forces at displaced structures, for vibrations, in the DFT code (53 atoms): 975 s on 8 vCPUs (AMD EPYC).", "r²SCAN+rVV10 single point, 2 runs (53 atoms): 305 to 1,327 s each on 8 vCPUs (AMD EPYC, Intel Xeon).", "rev-vdW-DF2 and RPBE single points (53 atoms): 44 s on 8 vCPUs (AMD EPYC).", "HSE06 single point (53 atoms): 524 s on 8 vCPUs (AMD EPYC).", "run in the DFT code that needed more memory: 1,397 s on 8 vCPUs (AMD EPYC).", "ωB97M-V single point (53 atoms): 2,820 s on 16 vCPUs (Intel Xeon)."]}